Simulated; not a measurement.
{"formula": "Rh8Ir", "space_group": "I4/mmm", "property": "plasma frequency and Fermi velocity", "method": {"name": "r²SCAN", "program": "The DFT code and BoltzTraP2 26.3.1", "known_error": "In our tests on 28 metals, its plasma frequencies missed the measured ones by 13% in the median and were mostly too high, most of all in the magnets Fe and FeSn, at 1.7 and 2.6 times the measured."}, "notes": ["BoltzTraP2 interpolated the bands from 7650 irreducible k-points. The sums over the Fermi surface are at 300 K, without spin–orbit coupling. The plasma frequency is Drude's, unscreened. All electrons are taken to have one mean free path λ, which isn't calculated. Correlations that make electrons heavier are left out."], "values": {"plasma_frequency_eV": 8.05, "rms_fermi_velocity_1e5_m_per_s": 5.43, "resistivity_times_mean_free_path_1e-16_ohm_m2": 4.42, "lowest_plasma_frequency_eV": 7.92, "highest_plasma_frequency_eV": 8.11, "resistivity_times_mean_free_path_along_best_axis_1e-16_ohm_m2": 4.42, "resistivity_times_mean_free_path_along_worst_axis_1e-16_ohm_m2": 4.43}, "structure": {"cell": {"a": 8.07, "c": 3.806}, "sites": [["Rh", "8h", 0.3347, 0.3347, 0], ["Rh", "8i", 0.3327, 0, 0], ["Ir", "2a", 0, 0, 0]], "relaxed_in": "r²SCAN", "starting_structure": "a calculated one from the Open Quantum Materials Database"}, "ground_state": {"method": "r²SCAN", "program": "dft", "energy_above_hull_meV_per_atom": 0, "magnetic_order": "none"}, "notes_on_the_results": {"notes": ["The plasma frequency is 8.11 eV in the ab plane and 7.92 along c, with a root mean square of 8.05. On their own k-mesh, these sums have 1.16 states per eV and atom at the Fermi level.", "The resistivity times λ is 4.42 × 10⁻¹⁶ Ω m² in the ab plane and 4.43 along c, with a harmonic mean of 4.42."]}, "run_times": {"this_property": ["r²SCAN single point with band energies, 2 runs (9 atoms, 360 k-points): 19 s (bands at 78 k-points) and 26 s (bands at 159 k-points) on 4 vCPUs (AMD EPYC).", "r²SCAN single point with band energies, 21 runs (9 atoms, 360 k-points): from 8 s (bands at 320 k-points) to 22 s (bands at 850 k-points) on 16 vCPUs (AMD EPYC), summing to 5.7 min.", "BoltzTraP2, band interpolation and Boltzmann transport, 5 runs (9 atoms, 16 bands): from 8 s (78 irreducible k-points) to 70 s (2,730 irreducible k-points) on 4 vCPUs (AMD EPYC), summing to 2.0 min.", "BoltzTraP2, band interpolation and Boltzmann transport (9 atoms, 16 bands, 7,650 irreducible k-points): 6.8 min on 32 vCPUs (AMD EPYC).", "Together these used 5.3 vCPU-hours."]}}